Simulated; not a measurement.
{"material": "amorphous SiO₂/largely crystalline HfO₂ with an oxide layer of 75% Na and 25% Ta", "family": "dipole layers between amorphous silica and largely crystalline hafnia", "design": {"dopant": "Na", "codopant": "Ta", "share": 25}, "added_cations_1e14_per_cm2": {"Na": 5.44, "Ta": 1.81}, "method": "Learned potentials made this structure. NEP89 quenched the two films, and PET-MAD relaxed them, and then, with every mass set to 25 u, melted the middle of the stack at 5000 K, held it at 3200 K for 4.5 ps, cooled it to 1400 K in 9 ps and then to 100 K, and relaxed it. r²SCAN at 500 eV (PAW, Γ point, dipole correction) then relaxed it for up to 12 steps, towards 0.12 eV/Å. Atoms tagged 0 stayed where the potentials put them, and those tagged 2 moved as one body. The undoped stacks' and crystalline oxides' values were calculated beforehand in the DFT code, with the same PAW files. A threshold shift is the vacuum step of a blank, which is the same stack with a layer of HfO₂, less this stack's.", "check_against_measurements": "This method missed its check: for six elements, differences between mean shifts were 0.32 V off, where 0.25 was allowed and predicting no change gives 0.44. That supports a large change's direction, and not its size. The other quantities are unchecked. No measured shift was compared for Na.", "limits": "There is no silicon channel, gate metal or fixed charge, and the layer was put at the interface by hand. The potentials have no explicit long-range electrostatics. PET-MAD's energies favour large dipoles more than r²SCAN's do, so it probably exaggerates differences between layers. The slab's free faces can set its gap. The melt's height is fixed by an assumed volume for each oxide, which the added thickness mostly repeats.", "note": "This is one small glass. Its step scatters from glass to glass by 0.6 to 1.2 V, depending on the layer, so only the mean of many is a prediction. A state's shares are as the DFT code divides it among the atoms, and another division would give other shares.", "zero_of_the_shifts": "The blank only adds HfO₂ to HfO₂, which should shift nothing, yet its vacuum step lies 0.26 ± 0.05 V from that of the stack with no layer, for an unknown cause. So the zero of these shifts is unsure by about that much, and those from the blank were mostly more negative than the measured ones.", "threshold_shift_of_all_cells_V": {"mean": -1.334, "standard_error": 0.088, "cells": 127, "mean_from_the_stack_with_no_layer": -1.066}, "r2SCAN": {"vacuum_step_hafnia_less_silica_eV": -0.213, "slab_gap_eV": 3.896, "highest_filled_state_shares": {"Si": 0.06, "O": 0.93, "Hf": 0.0, "Ta": 0.0, "Na": 0.01}, "lowest_empty_state_shares": {"Si": 0.13, "O": 0.53, "Hf": 0.26, "Ta": 0.05, "Na": 0.02}, "threshold_shift_V": -1.054, "largest_force_left_eV_per_angstrom": 0.49, "dopants": {"Na": {"effective_coordination_number": 4.09, "oxygen_bond_angstrom": 2.325, "share_of_its_oxygens_on_Si": 0.86, "share_of_its_oxygens_on_Hf": 0.23}, "Ta": {"effective_coordination_number": 4.52, "oxygen_bond_angstrom": 1.922, "share_of_its_oxygens_on_Si": 0.4, "share_of_its_oxygens_on_Hf": 0.5}}, "Si_O_Si_bridges": 42, "oxygens_on_one_Si": 12, "O_O_bonds": 0}, "structure_from_the_learned_potentials": {"cell_angstrom": [10.5, 10.5, 29.0], "elements": "Si O Si O O O O O O Si O O Si O O O Si O O O Si O O O Si O O O O O Si O Si Si Si Si Si Si O O O O O Si Si O O O Si O O Si O Si Si O O Si O Si O O O O Si O O O O O Si O O O O Hf O O O O Hf O O Hf O Hf Hf O O O O O Hf O Hf O Hf O Hf Hf Hf O Hf O Hf O Hf O Hf O O Hf O O Hf O Hf O O O O O O Hf Hf Hf Hf O O O O Hf O O O O O O O O O Hf O O O Ta O O Na Na Ta O Na Na O O Na O Na O", "tags": "1101011001111011100000001111101011110001110010010010100110011011100100011222211212221212111121121112121222112221121122111211122112222222111122121111111111111111", "positions_angstrom": [[8.394, 2.723, 12.107], [8.331, 1.599, 13.296], [9.562, 9.841, 6.769], [0.41, 7.579, 11.949], [8.583, 8.67, 6.161], [9.896, 3.283, 12.047], [0.136, 0.349, 12.068], [3.155, 3.699, 8.324], [9.185, 4.072, 6.064], [3.14, 5.383, 11.805], [4.816, 9.924, 10.059], [2.107, 10.427, 10.276], [7.53, 8.13, 10.029], [2.905, 9.26, 8.057], [3.443, 8.066, 10.373], [5.709, 3.262, 10.269], [3.281, 9.536, 9.627], [1.441, 1.63, 7.76], [7.373, 2.01, 6.244], [2.531, 6.176, 7.774], [7.741, 3.559, 6.695], [5.068, 5.57, 8.054], [2.299, 7.861, 5.834], [6.284, 1.317, 8.515], [1.668, 0.173, 11.893], [1.123, 3.0, 10.014], [7.62, 9.563, 10.646], [4.648, 4.854, 12.174], [5.244, 8.747, 12.523], [8.574, 0.166, 7.786], [4.979, 8.491, 10.998], [7.752, 3.458, 8.351], [5.348, 6.797, 15.98], [6.91, 2.536, 9.44], [5.596, 3.558, 11.896], [3.606, 1.897, 13.574], [7.122, 0.737, 7.259], [2.515, 6.272, 6.157], [0.587, 4.054, 7.78], [2.279, 9.319, 12.65], [4.983, 2.3, 12.709], [3.217, 5.531, 10.159], [2.121, 0.061, 5.856], [1.067, 1.28, 6.191], [9.639, 6.565, 11.562], [4.037, 5.784, 5.68], [10.129, 0.573, 5.857], [2.571, 1.426, 12.419], [3.575, 5.255, 8.608], [0.416, 9.106, 7.281], [7.144, 3.751, 12.382], [7.108, 8.424, 6.86], [0.02, 5.391, 10.703], [5.492, 5.781, 6.494], [1.964, 9.177, 6.731], [6.11, 7.4, 10.514], [4.227, 7.959, 15.996], [1.657, 3.068, 8.496], [7.347, 8.009, 8.42], [0.607, 3.974, 11.224], [8.897, 7.263, 10.276], [6.373, 9.893, 6.701], [2.761, 6.698, 12.68], [1.954, 4.309, 12.066], [1.612, 7.875, 12.998], [0.985, 2.749, 5.482], [1.237, 5.369, 5.608], [7.985, 2.075, 10.616], [6.233, 7.219, 6.228], [6.572, 4.59, 6.168], [0.334, 4.105, 6.179], [8.726, 6.139, 12.729], [7.787, 2.372, 16.006], [2.388, 8.065, 21.698], [0.625, 3.131, 23.513], [4.137, 6.951, 21.984], [5.882, 5.544, 21.499], [0.672, 1.545, 19.85], [0.711, 4.169, 19.593], [7.641, 0.324, 23.449], [5.897, 10.478, 19.287], [4.133, 3.135, 23.511], [0.631, 0.322, 23.455], [4.13, 1.7, 21.986], [2.274, 3.913, 17.531], [0.637, 6.948, 21.991], [9.532, 5.544, 19.411], [7.629, 3.134, 23.509], [6.626, 3.899, 18.829], [9.27, 3.967, 18.094], [8.049, 9.426, 18.806], [8.483, 10.006, 15.772], [9.379, 4.284, 23.086], [5.832, 1.399, 17.905], [5.79, 5.531, 19.385], [2.375, 0.288, 21.501], [9.503, 0.076, 19.468], [2.256, 9.114, 17.432], [7.676, 2.484, 18.031], [2.379, 4.283, 23.086], [2.259, 10.486, 19.34], [5.881, 2.815, 21.691], [1.179, 7.472, 16.483], [4.129, 5.575, 23.452], [0.627, 1.697, 21.984], [4.143, 8.383, 23.512], [7.926, 8.515, 16.972], [9.713, 7.473, 17.122], [5.882, 4.285, 23.08], [7.636, 8.384, 23.51], [5.887, 8.068, 21.689], [3.979, 8.073, 18.043], [0.592, 6.657, 19.85], [9.38, 5.544, 21.505], [2.358, 5.365, 19.374], [4.621, 3.518, 16.573], [9.39, 9.536, 23.082], [9.39, 8.065, 21.697], [4.109, 6.789, 19.853], [2.457, 6.63, 17.87], [4.174, 1.413, 19.892], [0.642, 8.38, 23.518], [7.684, 6.419, 19.732], [4.047, 2.618, 18.219], [0.573, 2.749, 18.162], [7.632, 1.7, 21.98], [5.89, 9.533, 23.081], [0.089, 1.782, 15.559], [4.026, 9.494, 19.485], [5.884, 0.291, 21.499], [7.628, 5.576, 23.458], [7.637, 6.951, 21.985], [4.133, 0.324, 23.454], [2.378, 2.812, 21.701], [9.385, 0.29, 21.494], [2.373, 5.539, 21.503], [0.589, 9.465, 19.489], [3.018, 3.309, 14.274], [1.224, 8.048, 14.572], [5.333, 6.319, 17.568], [0.631, 5.572, 23.463], [2.388, 9.533, 23.086], [9.498, 1.361, 17.913], [9.379, 2.818, 21.692], [3.839, 0.847, 14.704], [8.92, 1.252, 15.117], [2.334, 1.436, 17.9], [7.639, 1.353, 19.833], [9.432, 0.184, 10.299], [6.485, 0.16, 12.196], [3.247, 4.488, 15.678], [5.906, 8.956, 17.874], [1.983, 0.39, 15.817], [6.682, 6.806, 13.078], [4.066, 4.225, 19.458], [1.781, 5.694, 15.645], [4.061, 9.258, 14.225], [4.694, 5.631, 15.058], [1.266, 7.13, 9.651], [6.844, 7.328, 15.682]]}, "structure_after_r2SCAN": {"cell_angstrom": [10.5, 10.5, 29.0], "elements": "Si O Si O O O O O O Si O O Si O O O Si O O O Si O O O Si O O O O O Si O Si Si Si Si Si Si O O O O O Si Si O O O Si O O Si O Si Si O O Si O Si O O O O Si O O O O O Si O O O O Hf O O O O Hf O O Hf O Hf Hf O O O O O Hf O Hf O Hf O Hf Hf Hf O Hf O Hf O Hf O Hf O O Hf O O Hf O Hf O O O O O O Hf Hf Hf Hf O O O O Hf O O O O O O O O O Hf O O O Ta O O Na Na Ta O Na Na O O Na O Na O", "tags": "1101011001111011100000001111101011110001110010010010100110011011100100011222211212221212111121121112121222112221121122111211122112222222111122121111111111111111", "positions_angstrom": [[8.4, 2.532, 12.055], [8.413, 1.199, 12.93], [9.562, 9.841, 6.769], [0.479, 7.362, 12.026], [8.583, 8.67, 6.161], [9.906, 3.132, 12.035], [0.157, -0.099, 12.624], [3.155, 3.699, 8.324], [9.185, 4.072, 6.064], [3.164, 5.181, 11.78], [4.642, 9.928, 10.128], [1.806, 10.038, 10.407], [7.548, 8.103, 10.023], [2.905, 9.26, 8.057], [3.45, 7.934, 10.315], [5.753, 3.229, 10.22], [3.152, 9.423, 9.67], [1.441, 1.63, 7.76], [7.373, 2.01, 6.244], [2.531, 6.176, 7.774], [7.741, 3.559, 6.695], [5.068, 5.57, 8.054], [2.299, 7.861, 5.834], [6.284, 1.317, 8.515], [1.662, -0.184, 12.078], [1.108, 2.908, 9.997], [7.585, 9.528, 10.664], [4.652, 4.625, 12.103], [5.278, 8.616, 12.457], [8.574, 0.166, 7.786], [4.965, 8.435, 10.939], [7.752, 3.458, 8.351], [5.876, 6.142, 15.586], [6.948, 2.512, 9.408], [5.615, 3.351, 11.851], [3.682, 1.578, 13.436], [7.122, 0.737, 7.259], [2.515, 6.272, 6.157], [0.587, 4.054, 7.78], [2.386, 9.026, 12.767], [4.988, 2.009, 12.487], [3.198, 5.455, 10.159], [2.121, 0.061, 5.856], [1.067, 1.28, 6.191], [9.656, 6.446, 11.54], [4.037, 5.784, 5.68], [10.129, 0.573, 5.857], [2.546, 1.134, 12.344], [3.575, 5.255, 8.608], [0.416, 9.106, 7.281], [7.139, 3.517, 12.408], [7.108, 8.424, 6.86], [-0.006, 5.276, 10.647], [5.492, 5.781, 6.494], [1.964, 9.177, 6.731], [6.112, 7.361, 10.432], [4.823, 7.36, 15.661], [1.657, 3.068, 8.496], [7.347, 8.009, 8.42], [0.578, 3.868, 11.208], [8.954, 7.285, 10.302], [6.373, 9.893, 6.701], [2.879, 6.483, 12.686], [1.926, 4.178, 12.043], [1.711, 7.571, 13.072], [0.985, 2.749, 5.482], [1.237, 5.369, 5.608], [8.064, 2.038, 10.498], [6.233, 7.219, 6.228], [6.572, 4.59, 6.168], [0.334, 4.105, 6.179], [8.701, 5.964, 12.641], [8.396, 1.413, 15.501], [2.945, 7.291, 21.218], [1.182, 2.357, 23.033], [4.694, 6.177, 21.504], [6.44, 4.77, 21.018], [1.239, 0.783, 19.406], [1.166, 3.454, 19.186], [8.198, -0.45, 22.969], [6.452, 9.777, 18.848], [4.69, 2.361, 23.031], [1.188, -0.452, 22.975], [4.688, 0.926, 21.506], [2.61, 3.276, 17.122], [1.194, 6.174, 21.511], [10.056, 4.917, 18.801], [8.186, 2.36, 23.028], [6.978, 3.052, 18.147], [9.733, 3.232, 17.651], [8.623, 8.666, 18.37], [9.148, 9.183, 15.32], [9.936, 3.51, 22.606], [6.358, 0.596, 17.345], [6.317, 4.683, 18.913], [2.932, -0.486, 21.021], [10.043, -0.653, 19.002], [2.838, 8.34, 17.168], [8.236, 1.71, 17.444], [2.936, 3.509, 22.606], [2.82, 9.748, 18.877], [6.438, 2.042, 21.211], [1.552, 6.763, 16.42], [4.686, 4.801, 22.972], [1.184, 0.924, 21.504], [4.7, 7.609, 23.032], [8.424, 7.773, 16.56], [10.077, 6.488, 17.057], [6.439, 3.511, 22.6], [8.194, 7.61, 23.03], [6.444, 7.294, 21.209], [4.592, 7.331, 17.701], [1.228, 5.941, 19.28], [9.937, 4.77, 21.025], [2.871, 4.57, 18.918], [4.937, 2.982, 16.124], [9.947, 8.762, 22.602], [9.947, 7.292, 21.217], [4.657, 5.99, 19.39], [3.205, 5.753, 17.28], [4.778, 0.672, 19.41], [1.199, 7.606, 23.038], [8.187, 5.592, 19.281], [4.696, 1.85, 17.693], [1.072, 2.032, 17.772], [8.189, 0.926, 21.5], [6.447, 8.759, 22.601], [0.581, 1.067, 15.114], [4.609, 8.753, 19.109], [6.441, -0.483, 21.018], [8.185, 4.802, 22.978], [8.194, 6.177, 21.505], [4.69, -0.45, 22.974], [2.935, 2.038, 21.221], [9.942, -0.484, 21.014], [2.93, 4.766, 21.022], [1.115, 8.731, 18.974], [3.119, 2.983, 14.073], [1.385, 7.693, 14.654], [5.961, 5.627, 17.151], [1.188, 4.799, 22.983], [2.945, 8.759, 22.606], [10.063, 0.642, 17.485], [9.936, 2.044, 21.212], [4.024, 0.503, 14.508], [9.572, 0.387, 14.459], [2.905, 0.742, 17.469], [8.151, 0.62, 19.329], [9.436, 0.097, 10.653], [6.453, 0.051, 12.336], [3.528, 4.104, 15.489], [6.489, 8.232, 17.468], [2.26, -0.405, 15.544], [6.648, 6.614, 12.82], [4.561, 3.43, 18.987], [1.914, 5.18, 15.288], [4.394, 8.926, 14.304], [5.043, 5.084, 14.696], [1.24, 7.021, 9.66], [7.352, 6.664, 15.217]]}, "run_times": ["melt and quench of 2 cells with the learned potential PET-MAD, 64 runs (160 atoms): 1,994 to 6,026 s each on 4 vCPUs (AMD EPYC, Intel Xeon).", "r²SCAN relaxation, 127 runs (160 atoms): 106 to 1,113 s each on 16 vCPUs (AMD EPYC, Intel Xeon).", "HSE06 single point, 4 runs (160 atoms): 590 to 739 s each on 16 vCPUs (AMD EPYC, Intel Xeon)."]}